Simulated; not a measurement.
{"formula": "Sr4BiTe2Br", "space_group": "I4/mmm", "property": "refractive index and optical absorption", "method": {"name": "r²SCAN with spin–orbit coupling, by independent particles, with the shift that would give HSE06's gap without the coupling, and without excitons, local fields or phonons", "program": "dft", "known_error": "In our tests it missed 15 measured gaps of compounds of Tl, Pb or Bi by 0.4 eV on average, mostly too low, and eight refractive indices were 4% too high."}, "notes": ["Each transition is smeared by 0.1 eV, which limits how well an onset is placed.", "The remaining notes are on the crystal's structure and ground state.", "Without spin–orbit coupling, the gap in r²SCAN+rVV10 of a compound of Pb, Bi or Po can be far wider than the real one, as it is in PbTe and Bi₂Te₃.", "With spin–orbit coupling a gap in r²SCAN+rVV10 is usually too narrow, so it needn't be nearer the real one than the gap without."], "caution": "Some of these results are doubtful; see the notes after them.", "values": {"refractive_index_at_long_wavelengths": 2.51, "electronic_permittivity": 6.3, "refractive_index_at_589_nm": 2.82, "refractive_index_at_589_nm_by_polarisation": {"across c": 2.84, "along c": 2.77}, "birefringence_at_long_wavelengths": 0.069, "birefringence_at_589_nm": 0.074, "abbe_number": null, "onset_of_direct_absorption_at_1_per_μm_eV": 1.35, "onset_above_band_gap_eV": 0.2, "onset_of_direct_absorption_at_10_per_μm_eV": 2.32, "direct_absorption_at_589_nm_per_μm": 7.4, "efficiency_of_an_ideal_solar_cell_0.5_μm_thick_by_direct_absorption_percent": 28.1}, "structure": {"cell": {"a": 6.631, "c": 13.382}, "sites": [["Sr", "4c", 0, 0.5, 0], ["Sr", "4e", 0, 0, 0.2432], ["Bi", "2a", 0, 0, 0], ["Te", "4d", 0, 0.5, 0.25], ["Br", "2b", 0, 0, 0.5]], "relaxed_in": "r²SCAN+rVV10", "starting_structure": "a calculated one from the Alexandria database"}, "ground_state": {"method": "r²SCAN+rVV10", "program": "dft", "energy_above_hull_meV_per_atom": 20, "magnetic_order": "none"}, "notes_on_the_results": {"notes": ["Every transition is moved up by 0.28 eV, which without the coupling would make the least direct gap 1.59 eV, as in HSE06. The coupling narrows r²SCAN's least direct gap by 0.42 eV, to 0.89 eV, which the shift makes 1.17 eV. It narrows r²SCAN's band gap by 0.42 eV, and the same change turns the 1.57 eV in HSE06 into 1.16 eV.", "Some polarisation reaches 1 per μm at 1.20 eV, and at 1.51 eV all of them do, a spread of 0.31 eV. By axis, it is first reached at 1.51 eV across c and 1.20 eV along c.", "Up to 8 eV, the mean ε₂, smoothed by 0.1 eV, has peaks of 4.8 at 3.1 eV and 7.1 at 5.8 eV.", "Light of 589 nm lies above the direct gap, so the index there is the real part of a complex one, which we haven't tested and which can change fast with the wavelength. The mean index rises by 0.0750 from 656 to 486 nm, for an Abbe number of 24.2, which doesn't count, since the crystal absorbs at or near those wavelengths.", "Sunlight (AM1.5G) offers 42.2 mA/cm² above the band gap of 1.16 eV, of which a film 500 nm thick on a mirror, with no reflection at its front, absorbs 35.6. With only the radiative loss of a perfect absorber with that gap, a film's efficiency would be 28.1%.", "Without the coupling, by the same functional and shift, absorption would reach 1 per μm at 1.65 eV, which is 0.08 eV above its band gap of 1.57 eV; the spread between polarisations would be 0.30 eV; at 589 nm the absorption would be 4.4 per μm and the index 2.84; a film's efficiency would be 27.7%."]}, "run_times": {"this_property": ["r²SCAN single point, 2 runs (8 atoms): 7 s (32 k-points) and 14 s (147 k-points) on 4 vCPUs (Intel Xeon).", "r²SCAN single point with band energies, 2 runs (8 atoms, 32 k-points): 8 s (bands at 6 k-points) and 18 s (bands at 40 k-points) on 4 vCPUs (Intel Xeon).", "HSE06 single point with band energies (8 atoms, 75 k-points, bands at 2 k-points): 13 s on 16 vCPUs (AMD EPYC).", "r²SCAN+SOC single point with band energies (8 atoms, 32 k-points, with a search for the band edges over many further k-points): 13 s on 16 vCPUs (Intel Xeon).", "r²SCAN+SOC single point with independent-particle optics (8 atoms, 6×6×6 k-mesh, 18×18×18 k-mesh for the optics, 236 bands): 5.4 min on 16 vCPUs (AMD EPYC).", "r²SCAN single point with independent-particle optics (8 atoms, 6×6×6 k-mesh, 18×18×18 k-mesh for the optics, 118 bands): 2.3 min on 16 vCPUs (Intel Xeon).", "r²SCAN single point with independent-particle optics (8 atoms, 75 k-points, 118 bands, k·p interpolation between the k-points): 80 s on 4 vCPUs (Intel Xeon).", "Together these used 2.3 vCPU-hours."]}}